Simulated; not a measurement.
{"formula": "Pd6AgBi", "space_group": "P4/mmm", "property": "relaxed structure and formation energy", "method": {"name": "r²SCAN", "program": "dft", "known_error": "On alloys and other crystals with few anions or none in our tests, it missed measured formation enthalpies by 0.05 eV per atom and volumes by 1.5% on average. Its competing phases and elements may have used any of our builds. Put on one zero, their energies agreed within 0.13 meV per atom in nine of ten, but about one magnetic run in fifty ended in another state."}, "notes": ["A learned potential took the relaxation's first steps, and DFT finished it. No distortion of lower symmetry was looked for, except any that an order of spins or orbitals brings, so the crystal may be unstable against one.", "The values with spin–orbit coupling rest on a further run, with no atom moved. All the others leave it out. In our tests on four compounds of Pb, formation energies lay 0.12 eV per atom below measured enthalpies on average without the coupling, and 0.03 below with it.", "The hull is built from a list of measured and predicted phases of these elements, in the same method. Most of those were relaxed by a learned potential and then loosely by DFT, which in a few left the potential's cell as it was.", "In our tests the cohesive energies of 22 transition metals missed by 0.4 eV per atom on average, and a compound carries its elements' errors in proportion.", "Without spin–orbit coupling, which lowers free atoms of Tl, Pb, Bi and Po, the cohesive energy is too high.", "The states at the Fermi level are averaged over about 0.1 eV.", "A label such as Pd1 counts that element's sites, in the structure's order.", "The formation energy is relative to fcc Pd (ferromagnetic in r²SCAN, unlike the real metal; the moments lower that metal by about 10 meV per Pd atom), fcc Ag and rhombohedral Bi.", "Our list of phases has no other structure of this formula, so none was compared."], "structure": {"cell": {"a": 5.646, "c": 4.093}, "sites": [["Pd", "2e", 0, 0.5, 0.5], ["Pd", "4j", 0.2469, 0.2469, 0], ["Ag", "1b", 0, 0, 0.5], ["Bi", "1d", 0.5, 0.5, 0.5]], "relaxed_in": "r²SCAN", "before_relaxation": {"source": "a calculated one from the Alexandria database", "space_group": "P4/mmm", "cell": {"a": 5.728, "c": 4.093}, "sites": [["Pd", "2e", 0, 0.5, 0.5], ["Pd", "4j", 0.2467, 0.2467, 0], ["Ag", "1b", 0, 0, 0.5], ["Bi", "1d", 0.5, 0.5, 0.5]]}}, "values": {"formation_energy_eV_per_atom": -0.156, "energy_above_hull_meV_per_atom": 9, "cohesive_energy_eV_per_atom": 3.88, "band_gap_eV": 0.0, "states_at_fermi_level_per_eV_per_atom": 0.65, "unenhanced_sommerfeld_coefficient_mJ_per_K2_per_mol_of_atoms": 1.53, "density_g_per_cm3": 12.16, "volume_Å3_per_atom": 16.31, "magnetic_order": "none", "formation_energy_with_spin_orbit_eV_per_atom": -0.124, "band_gap_with_spin_orbit_eV": 0.0, "states_at_fermi_level_with_spin_orbit_per_eV_per_atom": 0.71, "dimensions_of_bonding": 3, "is_polar": false, "nearest_neighbours_Å": {"Pd–Pd": 2.79, "Pd–Ag": 2.82, "Pd–Bi": 2.82}, "neighbours": {"Pd1": "2 Ag at 2.82 Å, 2 Bi at 2.82 Å and 8 Pd at 2.86 Å [cuboctahedron]", "Pd2": "8 Pd (2 at 2.79 and 6 at 2.86 Å), 2 Ag at 2.84 Å and 2 Bi at 2.88 Å [cuboctahedron]", "Ag": "12 Pd (4 at 2.82 and 8 at 2.84 Å) [cuboctahedron]", "Bi": "12 Pd (4 at 2.82 and 8 at 2.88 Å) [cuboctahedron]"}, "shortest_distances_of_other_pairs_Å": {"Ag–Bi": 3.99}, "lowest_mixture_of_other_formulas": [{"formula": "Pd5Bi", "space_group": "C2/m", "share_of_atoms": 0.75, "formation_energy_eV_per_atom": -0.195, "structure_is_from": "Alexandria"}, {"formula": "PdAg", "space_group": "R-3m", "share_of_atoms": 0.25, "formation_energy_eV_per_atom": -0.076, "structure_is_from": "the Materials Project"}], "energy_above_that_mixture_meV_per_atom": 9}, "notes_on_the_results": {"notes": ["The relaxed crystal is itself among the listed phases, one from Alexandria.", "No lower state came from starting with parallel spins."]}, "run_times": {"relaxation_and_ground_state": ["The learned potential PET-MAD, first guess at the structure, which DFT may not use (8 atoms): 13 s on 4 vCPUs (AMD EPYC).", "r²SCAN single point, 5 runs (8 atoms): from 9 s (250 k-points, light settings) to 18 s (686 k-points) on 4 vCPUs (AMD EPYC), summing to 60 s.", "r²SCAN relaxation (8 atoms, 300 k-points, 6 steps): 23 s on 4 vCPUs (AMD EPYC).", "r²SCAN relaxation (8 atoms, 686 k-points, 5 steps): 10 s on 16 vCPUs (AMD EPYC).", "r²SCAN single point with band energies (8 atoms, 350 k-points, bands at 176 k-points): 15 s on 4 vCPUs (AMD EPYC).", "r²SCAN single point with density of states (8 atoms, 175 k-points, 1,400-point k-mesh for the density of states): 14 s on 4 vCPUs (AMD EPYC).", "r²SCAN+SOC single point with density of states (8 atoms, 175 k-points, 1,400-point k-mesh for the density of states): 21 s on 16 vCPUs (AMD EPYC).", "Together these used 17 vCPU-minutes."]}}